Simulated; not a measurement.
{"formula": "Mn2VF6", "space_group": "P4_2/mnm", "property": "orbital make-up of the electronic states", "method": {"name": "r²SCAN+U (U = 1.7 eV on Mn and 1 eV on V), with Löwdin's projections of the states", "program": "our DFT code", "known_error": "In our tests on eleven compounds of Cr to Ni, VASP's U, which acts on other orbitals than our DFT code's, gave the d states 1 to 9 points more of the valence edge, in one made the lowest empty state another band's, and moved the d states' centre up by up to 0.4 eV and the anion's p down by up to 0.6 in the five where those were compared, while another choice of orbitals often changes a share by 10 to 60% of itself."}, "notes": ["Our DFT code projects the states on free atoms' orbitals, made orthogonal by Löwdin's method, and our own script averages over energy, so counts and shares are approximate.", "A shell's centre is the mean energy of the middle 80% of its filled states, over all its element's atoms, and its marks are the means around their 10% and 90% points. Its count includes its share of the bonds, so a formally empty shell has one too.", "What a shell has below the lowest energy that is counted, as in the 2s bands of N, O and F, is left out, so its count can be short.", "Energies are from the valence-band top, and states are counted down to −12 eV. A shell may have gaps between its marks, so its centre is a mean and needn't be a level. Weight in a distant band can pull a mark far out, and the centre too.", "The U lowers the filled states of the shell that it acts on and raises the empty ones, so these figures depend on its size.", "The shares of the highest filled and the lowest empty state are means over any states that are degenerate with them. Those within 0.3 eV can differ, since a flatter band nearby can outweigh that state.", "The remaining notes are on the crystal's structure and ground state.", "In our tests on five chlorides and bromides, the gap in r²SCAN with a U was up to 1.5 eV too narrow. We have tested no fluoride, whose gap may be several eV too narrow.", "r²SCAN+U can choose the wrong magnetic order, or give one to a crystal that really has none."], "caution": "Some of these results are doubtful; see the notes after them.", "values": {"filled_shells": {"Mn 3d": {"electrons_per_atom": 5.1, "centre_eV": -3.72, "lower_mark_eV": -7.2, "upper_mark_eV": -2.2}, "V 3d": {"electrons_per_atom": 3.4, "centre_eV": -0.68, "lower_mark_eV": -6.6, "upper_mark_eV": 0.0}, "F 2p": {"electrons_per_atom": 5.7, "centre_eV": -6.5, "lower_mark_eV": -7.8, "upper_mark_eV": -5.0}}, "shares_within_0.3_eV_of_the_valence_band_top_percent": {"V 3d": 92, "F 2p": 6, "Mn 3d": 1, "the rest": 1}, "shares_within_0.3_eV_of_the_conduction_band_bottom_percent": {"F 2p": 2, "Mn 3d": 2, "V 3d": 1, "the rest": 95}, "shares_of_the_highest_filled_state_percent": {"V 3d": 91, "F 2p": 7, "Mn 3d": 1, "the rest": 1}, "shares_of_the_lowest_empty_state_percent": {"Mn 3d": 1, "F 2p": 1, "V 3d": 1, "the rest": 97}}, "structure": {"cell": {"a": 4.859, "c": 9.896}, "sites": [["Mn", "4e", 0, 0, 0.3339], ["V", "2a", 0, 0, 0], ["F", "4f", 0.3031, 0.3031, 0], ["F", "8j", 0.3069, 0.3069, 0.3354]], "relaxed_in": "r²SCAN+U (U = 1.7 eV on Mn and 1 eV on V)", "starting_structure": "a calculated one from the Alexandria database"}, "ground_state": {"method": "r²SCAN+U", "program": "our DFT code", "energy_above_hull_meV_per_atom": 2, "magnetic_order": "antiferromagnetic"}, "notes_on_the_results": {"notes": ["The rest of the states lies in shells that aren't named, such as most elements' outer s, or in no orbital, as between the atoms. At the conduction-band bottom it is so large that the named shells are a poor description. Most metals' empty p shells aren't projected on, so their neighbours' counts and shares take in part of that weight."]}, "run_times": {"this_property": ["Our DFT code, r²SCAN+U single point with density of states (18 atoms, 75 k-points, 864-point k-mesh for the density of states, spin-polarised): 55 s on 16 vCPUs (AMD EPYC)."]}}